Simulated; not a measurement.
{"series": "the passivants of one O vacancy (at O114, a vacancy of O) in a stack of amorphous HfO₂ on amorphous SiO₂, by the passivant", "what_changes": "the passivant", "about": "These values are gathered from the members' own records, and the series may have further members that aren't given here. A pair of members is compared in the methods that have both. The methods disagree on it if two put it in opposite orders, each by more than any stated margin, and it's otherwise too close to tell if one is within that margin. Signs are counted likewise. A percentage is null where the mean size is within the margin. Agreement between methods doesn't show that they're right.", "quantities": [{"quantity": "the binding energy against the free atoms or radicals, in eV, with the Fermi level at mid-gap in amorphous HfO₂", "methods_and_checks": ["Plane-wave PAW DFT, with waves that fade out about a cutoff of 510 eV and end at 561, the one k-point (¼, ¼, ¼) and 0.01 eV of Gaussian smearing. The meta-GGA r²SCAN and the screened hybrid HSE06 each relaxed all the atoms, at a fixed lattice. The learned potential PET-MAD proposed the forms. Each defect is in its lowest held charge, and a group such as OH is whole unless a note says otherwise. A layer's band edges are calculated apart, in the same functional on a k-mesh, and lined up by the potential at its inner atoms. They are the bulk material's, and lack a thin layer's confinement, though a monolayer's are those of the lone sheet. A crystal's have r²SCAN's shift from spin–orbit coupling, which nothing else has, and a glass's lie in the tails of its bands. Against 10 measured activation energies of H₂'s reaction with dangling bonds and of the H's loss, with zero-point terms, HSE06 was 0.35 eV off on average (16% of their size). That missed our marks, but beat predicting no change between like cases. The others' mean misses were: HISS 0.36 eV (17%), r²SCAN 0.39 eV (18%). At the Si and Ge of a channel, its barriers counted from H₂ in the gas were on average 0.33 eV too low (21%), and its energies to free an H atom 0.48 eV too high (18%). Some of the measured barriers count from H₂ dissolved in the oxide, which could move that first error by 0.1 eV (6%) either way. Those are all in Si, SiGe, SiC or SiO₂, and no other material's, passivant's or step's energy was checked. r²SCAN's anharmonic X–H stretches were on average 2.6% from 12 measured ones, some of them on free surfaces. That failed our check, as it did no better between like cases than predicting no change. Against 10 measured levels of dangling bonds at Si and SiC under SiO₂, HSE06 was 0.58 eV off on average (28% of the gap). That failed our check, as it did no better between like cases than predicting no change. On Si its +1/0 levels were on average 0.31 eV too low (28%), and its 0/−1 levels 0.13 eV too high (12%). On SiC those of a C adatom over a second-layer C, which may not be the measured centre, were 2.01 eV too high (62%). Against 46 measured levels of main-group defects in bulk crystals, placed in the middle of such stacks' channels, HSE06 gave a value for 43, and was 0.13 eV off on average (7% of the gap). That missed our marks, but beat predicting no change between like cases. Against 24 measured levels of transition metals placed likewise, HSE06 was 0.18 eV off on average (13% of the gap). That passed our check. Against 9 measured levels in insulators, which are less surely assigned, HSE06 gave a value for 7, and was 0.54 eV off on average (8% of the insulator's calculated gap), mostly too low. That missed our marks, but beat predicting no change between like cases. Against 36 measured valence offsets at insulators, HSE06 was 0.73 eV off on average (36% of their size), mostly too low. That missed our marks, but beat predicting no change between like cases. HSE06's isotropic hyperfine couplings were a median of 22% from 9 measured ones. That missed our marks, but beat predicting no change between like cases. For amorphous HfO₂ on amorphous SiO₂, the HSE06 barrier for holes from amorphous HfO₂ into amorphous SiO₂, as a mean over its interfaces, is 0.37 eV (36%) under the median of 2 laboratories' measurements."], "members": [{"member": "2 F", "note": "At mid-gap HSE06 has the charge +2 when bare, and 0 with the passivant. Bare: In HSE06's charge +2 every held start rebonded, so that the defect left the site at which it was made, or spread into the glass. A level to a charge that stayed includes that rearrangement, which needn't be undone when the carrier returns. Bare: In r²SCAN charge +1 lies 0.61 eV lower, by its relaxation alone, once the defect has moved to a site nearby, which isn't counted here. ", "HSE06": 9.39, "HISS": 9.35, "r²SCAN": 10.48}, {"member": "2 H", "note": "At mid-gap HSE06 has the charge +2 when bare, and +2 with the passivant. In HSE06's charge +4 the passivant has left the vacancy's neighbours, and bonds only to O177 and O222. The vacancy has itself moved or spread, so that charge's energies and levels include a rearrangement, which the bare defect's may lack. In HSE06's charge +3 the passivant has left the vacancy's neighbours, and bonds only to O177 and O222. The vacancy has itself moved or spread, so that charge's energies and levels include a rearrangement, which the bare defect's may lack. Bare: In HSE06's charge +2 every held start rebonded, so that the defect left the site at which it was made, or spread into the glass. A level to a charge that stayed includes that rearrangement, which needn't be undone when the carrier returns. Bare: In r²SCAN charge +1 lies 0.61 eV lower, by its relaxation alone, once the defect has moved to a site nearby, which isn't counted here. With the passivant: In HSE06's charge +4 and +3 every held start rebonded, so that the defect left the site at which it was made, or spread into the glass. A level to a charge that stayed includes that rearrangement, which needn't be undone when the carrier returns. With the passivant: In charge +1 and 0 the atoms ended in different forms in HSE06 and r²SCAN, so part of their difference is one of structure. With the passivant: In HSE06 the far atoms' potential fits the model of charge +4 and +3 poorly, so its correction is less sure.", "HSE06": 4.62, "HISS": 4.7, "r²SCAN": 4.76}, {"member": "F", "note": "At mid-gap HSE06 has the charge +2 when bare, and +1 with the passivant. Bare: In HSE06's charge +2 every held start rebonded, so that the defect left the site at which it was made, or spread into the glass. A level to a charge that stayed includes that rearrangement, which needn't be undone when the carrier returns. Bare: In r²SCAN charge +1 lies 0.61 eV lower, by its relaxation alone, once the defect has moved to a site nearby, which isn't counted here.", "HSE06": 5.46, "HISS": 5.49, "r²SCAN": 6.01}, {"member": "H", "note": "At mid-gap HSE06 has the charge +2 when bare, and +1 with the passivant. In HSE06's charge +3 the passivant has left the vacancy's neighbours, and bonds only to O50. The stack's own O78 lies within 1.2 Å of the vacant site, so that charge's energies and levels aren't those of an open vacancy. In HSE06's charge +2 the passivant has left the vacancy's neighbours, and bonds only to O222. That charge's energies and levels are those of the open vacancy with the passivant beside it. Bare: In HSE06's charge +2 every held start rebonded, so that the defect left the site at which it was made, or spread into the glass. A level to a charge that stayed includes that rearrangement, which needn't be undone when the carrier returns. Bare: In r²SCAN charge +1 lies 0.61 eV lower, by its relaxation alone, once the defect has moved to a site nearby, which isn't counted here. With the passivant: In r²SCAN charge +3 lies 0.66 eV lower, by its relaxation alone, once the defect has moved to a site nearby, which isn't counted here. With the passivant: In r²SCAN charge +2 lies 0.63 eV lower, by its relaxation alone, once the defect has moved to a site nearby, which isn't counted here. With the passivant: In HSE06 these atoms have left their sites in the clean stack, by up to 1.8 Å: in charge +3, O78; in charge −1, −2 and −3, H226. The energies and levels of such a charge include that rearrangement. With the passivant: In HSE06's charge +3 the stack has rebonded well beyond the defect, and an atom over 5 Å away has moved by over 1 Å. Its energy and levels include that rearrangement.", "HSE06": 2.21, "HISS": 2.1, "r²SCAN": 2.54}, {"member": "N", "note": "At mid-gap HSE06 has the charge +2 when bare, and −1 with the passivant. In HSE06's charge +5 the passivant has left the vacancy's neighbours, and bonds only to O210. The vacancy has itself moved or spread, so that charge's energies and levels include a rearrangement, which the bare defect's may lack. In HSE06's charge +4 the passivant has left the vacancy's neighbours, and bonds only to O210. That charge's energies and levels are those of the open vacancy with the passivant beside it. Bare: In HSE06's charge +2 every held start rebonded, so that the defect left the site at which it was made, or spread into the glass. A level to a charge that stayed includes that rearrangement, which needn't be undone when the carrier returns. Bare: In r²SCAN charge +1 lies 0.62 eV lower, by its relaxation alone, once the defect has moved to a site nearby, which isn't counted here. With the passivant: In HSE06's charge +5 every held start rebonded, so that the defect left the site at which it was made, or spread into the glass. A level to a charge that stayed includes that rearrangement, which needn't be undone when the carrier returns. With the passivant: In r²SCAN charge +4 lies 0.48 eV lower, by its relaxation alone, once the defect has moved to a site nearby, which isn't counted here. With the passivant: In HSE06 these atoms have left their sites in the clean stack, by up to 1.7 Å: in charge +4 and +3, Hf36. The energies and levels of such a charge include that rearrangement. With the passivant: In charge +5 and +3 the atoms ended in different forms in HSE06 and r²SCAN, so part of their difference is one of structure. With the passivant: In HSE06 the far atoms' potential fits the model of charge +5 poorly, so its correction is less sure.", "HSE06": 5.13, "HISS": 4.53, "r²SCAN": 5.92}], "agreement": {"margin": 0.05, "all methods": {"on_each_member's_sign": {"agree": 5, "disagree": 0}, "on_each_pair's_order": {"agree": 9, "disagree": 1}}, "HISS against HSE06": {"on_each_member's_sign": {"agree": 5, "disagree": 0}, "on_each_pair's_order": {"agree": 9, "disagree": 1}, "mean_difference": -0.128, "mean_absolute_difference_as_percent_of_the_mean_size": 3.2, "mean_absolute_difference_in_changes_between_members_as_percent_of_their_mean_size": 9.9}, "r²SCAN against HSE06": {"on_each_member's_sign": {"agree": 5, "disagree": 0}, "on_each_pair's_order": {"agree": 10, "disagree": 0}, "mean_difference": 0.58, "mean_absolute_difference_as_percent_of_the_mean_size": 10.8, "mean_absolute_difference_in_changes_between_members_as_percent_of_their_mean_size": 15.5}}}, {"quantity": "the energy that passivation takes up, in eV, with atoms exchanged with their elements and the Fermi level at mid-gap in amorphous HfO₂", "methods_and_checks": ["Plane-wave PAW DFT, with waves that fade out about a cutoff of 510 eV and end at 561, the one k-point (¼, ¼, ¼) and 0.01 eV of Gaussian smearing. The meta-GGA r²SCAN and the screened hybrid HSE06 each relaxed all the atoms, at a fixed lattice. The learned potential PET-MAD proposed the forms. Each defect is in its lowest held charge, and a group such as OH is whole unless a note says otherwise. A layer's band edges are calculated apart, in the same functional on a k-mesh, and lined up by the potential at its inner atoms. They are the bulk material's, and lack a thin layer's confinement, though a monolayer's are those of the lone sheet. A crystal's have r²SCAN's shift from spin–orbit coupling, which nothing else has, and a glass's lie in the tails of its bands. Against 10 measured activation energies of H₂'s reaction with dangling bonds and of the H's loss, with zero-point terms, HSE06 was 0.35 eV off on average (16% of their size). That missed our marks, but beat predicting no change between like cases. The others' mean misses were: HISS 0.36 eV (17%), r²SCAN 0.39 eV (18%). At the Si and Ge of a channel, its barriers counted from H₂ in the gas were on average 0.33 eV too low (21%), and its energies to free an H atom 0.48 eV too high (18%). Some of the measured barriers count from H₂ dissolved in the oxide, which could move that first error by 0.1 eV (6%) either way. Those are all in Si, SiGe, SiC or SiO₂, and no other material's, passivant's or step's energy was checked. r²SCAN's anharmonic X–H stretches were on average 2.6% from 12 measured ones, some of them on free surfaces. That failed our check, as it did no better between like cases than predicting no change. Against 10 measured levels of dangling bonds at Si and SiC under SiO₂, HSE06 was 0.58 eV off on average (28% of the gap). That failed our check, as it did no better between like cases than predicting no change. On Si its +1/0 levels were on average 0.31 eV too low (28%), and its 0/−1 levels 0.13 eV too high (12%). On SiC those of a C adatom over a second-layer C, which may not be the measured centre, were 2.01 eV too high (62%). Against 46 measured levels of main-group defects in bulk crystals, placed in the middle of such stacks' channels, HSE06 gave a value for 43, and was 0.13 eV off on average (7% of the gap). That missed our marks, but beat predicting no change between like cases. Against 24 measured levels of transition metals placed likewise, HSE06 was 0.18 eV off on average (13% of the gap). That passed our check. Against 9 measured levels in insulators, which are less surely assigned, HSE06 gave a value for 7, and was 0.54 eV off on average (8% of the insulator's calculated gap), mostly too low. That missed our marks, but beat predicting no change between like cases. Against 36 measured valence offsets at insulators, HSE06 was 0.73 eV off on average (36% of their size), mostly too low. That missed our marks, but beat predicting no change between like cases. HSE06's isotropic hyperfine couplings were a median of 22% from 9 measured ones. That missed our marks, but beat predicting no change between like cases. For amorphous HfO₂ on amorphous SiO₂, the HSE06 barrier for holes from amorphous HfO₂ into amorphous SiO₂, as a mean over its interfaces, is 0.37 eV (36%) under the median of 2 laboratories' measurements."], "members": [{"member": "2 F", "note": "At mid-gap HSE06 has the charge +2 when bare, and 0 with the passivant. Bare: In HSE06's charge +2 every held start rebonded, so that the defect left the site at which it was made, or spread into the glass. A level to a charge that stayed includes that rearrangement, which needn't be undone when the carrier returns. Bare: In r²SCAN charge +1 lies 0.61 eV lower, by its relaxation alone, once the defect has moved to a site nearby, which isn't counted here. ", "HSE06": -7.84, "HISS": -8.06, "r²SCAN": -8.77}, {"member": "2 H", "note": "At mid-gap HSE06 has the charge +2 when bare, and +2 with the passivant. In HSE06's charge +4 the passivant has left the vacancy's neighbours, and bonds only to O177 and O222. The vacancy has itself moved or spread, so that charge's energies and levels include a rearrangement, which the bare defect's may lack. In HSE06's charge +3 the passivant has left the vacancy's neighbours, and bonds only to O177 and O222. The vacancy has itself moved or spread, so that charge's energies and levels include a rearrangement, which the bare defect's may lack. Bare: In HSE06's charge +2 every held start rebonded, so that the defect left the site at which it was made, or spread into the glass. A level to a charge that stayed includes that rearrangement, which needn't be undone when the carrier returns. Bare: In r²SCAN charge +1 lies 0.61 eV lower, by its relaxation alone, once the defect has moved to a site nearby, which isn't counted here. With the passivant: In HSE06's charge +4 and +3 every held start rebonded, so that the defect left the site at which it was made, or spread into the glass. A level to a charge that stayed includes that rearrangement, which needn't be undone when the carrier returns. With the passivant: In charge +1 and 0 the atoms ended in different forms in HSE06 and r²SCAN, so part of their difference is one of structure. With the passivant: In HSE06 the far atoms' potential fits the model of charge +4 and +3 poorly, so its correction is less sure.", "HSE06": -0.09, "HISS": -0.17, "r²SCAN": -0.09}, {"member": "F", "note": "At mid-gap HSE06 has the charge +2 when bare, and +1 with the passivant. Bare: In HSE06's charge +2 every held start rebonded, so that the defect left the site at which it was made, or spread into the glass. A level to a charge that stayed includes that rearrangement, which needn't be undone when the carrier returns. Bare: In r²SCAN charge +1 lies 0.61 eV lower, by its relaxation alone, once the defect has moved to a site nearby, which isn't counted here.", "HISS": -4.84, "r²SCAN": -5.16}, {"member": "H", "note": "At mid-gap HSE06 has the charge +2 when bare, and +1 with the passivant. In HSE06's charge +3 the passivant has left the vacancy's neighbours, and bonds only to O50. The stack's own O78 lies within 1.2 Å of the vacant site, so that charge's energies and levels aren't those of an open vacancy. In HSE06's charge +2 the passivant has left the vacancy's neighbours, and bonds only to O222. That charge's energies and levels are those of the open vacancy with the passivant beside it. Bare: In HSE06's charge +2 every held start rebonded, so that the defect left the site at which it was made, or spread into the glass. A level to a charge that stayed includes that rearrangement, which needn't be undone when the carrier returns. Bare: In r²SCAN charge +1 lies 0.61 eV lower, by its relaxation alone, once the defect has moved to a site nearby, which isn't counted here. With the passivant: In r²SCAN charge +3 lies 0.66 eV lower, by its relaxation alone, once the defect has moved to a site nearby, which isn't counted here. With the passivant: In r²SCAN charge +2 lies 0.63 eV lower, by its relaxation alone, once the defect has moved to a site nearby, which isn't counted here. With the passivant: In HSE06 these atoms have left their sites in the clean stack, by up to 1.8 Å: in charge +3, O78; in charge −1, −2 and −3, H226. The energies and levels of such a charge include that rearrangement. With the passivant: In HSE06's charge +3 the stack has rebonded well beyond the defect, and an atom over 5 Å away has moved by over 1 Å. Its energy and levels include that rearrangement.", "HSE06": 0.06, "HISS": 0.16, "r²SCAN": -0.21}, {"member": "N", "note": "At mid-gap HSE06 has the charge +2 when bare, and −1 with the passivant. In HSE06's charge +5 the passivant has left the vacancy's neighbours, and bonds only to O210. The vacancy has itself moved or spread, so that charge's energies and levels include a rearrangement, which the bare defect's may lack. In HSE06's charge +4 the passivant has left the vacancy's neighbours, and bonds only to O210. That charge's energies and levels are those of the open vacancy with the passivant beside it. Bare: In HSE06's charge +2 every held start rebonded, so that the defect left the site at which it was made, or spread into the glass. A level to a charge that stayed includes that rearrangement, which needn't be undone when the carrier returns. Bare: In r²SCAN charge +1 lies 0.62 eV lower, by its relaxation alone, once the defect has moved to a site nearby, which isn't counted here. With the passivant: In HSE06's charge +5 every held start rebonded, so that the defect left the site at which it was made, or spread into the glass. A level to a charge that stayed includes that rearrangement, which needn't be undone when the carrier returns. With the passivant: In r²SCAN charge +4 lies 0.48 eV lower, by its relaxation alone, once the defect has moved to a site nearby, which isn't counted here. With the passivant: In HSE06 these atoms have left their sites in the clean stack, by up to 1.7 Å: in charge +4 and +3, Hf36. The energies and levels of such a charge include that rearrangement. With the passivant: In charge +5 and +3 the atoms ended in different forms in HSE06 and r²SCAN, so part of their difference is one of structure. With the passivant: In HSE06 the far atoms' potential fits the model of charge +5 poorly, so its correction is less sure.", "HSE06": -0.23, "HISS": 0.16, "r²SCAN": -1.13}]}, {"quantity": "the level +4/+3 with the passivant, in eV over the valence edge of amorphous HfO₂", "methods_and_checks": ["Plane-wave PAW DFT, with waves that fade out about a cutoff of 510 eV and end at 561, the one k-point (¼, ¼, ¼) and 0.01 eV of Gaussian smearing. The meta-GGA r²SCAN and the screened hybrid HSE06 each relaxed all the atoms, at a fixed lattice. The learned potential PET-MAD proposed the forms. Each defect is in its lowest held charge, and a group such as OH is whole unless a note says otherwise. A layer's band edges are calculated apart, in the same functional on a k-mesh, and lined up by the potential at its inner atoms. They are the bulk material's, and lack a thin layer's confinement, though a monolayer's are those of the lone sheet. A crystal's have r²SCAN's shift from spin–orbit coupling, which nothing else has, and a glass's lie in the tails of its bands. Against 10 measured activation energies of H₂'s reaction with dangling bonds and of the H's loss, with zero-point terms, HSE06 was 0.35 eV off on average (16% of their size). That missed our marks, but beat predicting no change between like cases. The others' mean misses were: HISS 0.36 eV (17%), r²SCAN 0.39 eV (18%). At the Si and Ge of a channel, its barriers counted from H₂ in the gas were on average 0.33 eV too low (21%), and its energies to free an H atom 0.48 eV too high (18%). Some of the measured barriers count from H₂ dissolved in the oxide, which could move that first error by 0.1 eV (6%) either way. Those are all in Si, SiGe, SiC or SiO₂, and no other material's, passivant's or step's energy was checked. r²SCAN's anharmonic X–H stretches were on average 2.6% from 12 measured ones, some of them on free surfaces. That failed our check, as it did no better between like cases than predicting no change. Against 10 measured levels of dangling bonds at Si and SiC under SiO₂, HSE06 was 0.58 eV off on average (28% of the gap). That failed our check, as it did no better between like cases than predicting no change. On Si its +1/0 levels were on average 0.31 eV too low (28%), and its 0/−1 levels 0.13 eV too high (12%). On SiC those of a C adatom over a second-layer C, which may not be the measured centre, were 2.01 eV too high (62%). Against 46 measured levels of main-group defects in bulk crystals, placed in the middle of such stacks' channels, HSE06 gave a value for 43, and was 0.13 eV off on average (7% of the gap). That missed our marks, but beat predicting no change between like cases. Against 24 measured levels of transition metals placed likewise, HSE06 was 0.18 eV off on average (13% of the gap). That passed our check. Against 9 measured levels in insulators, which are less surely assigned, HSE06 gave a value for 7, and was 0.54 eV off on average (8% of the insulator's calculated gap), mostly too low. That missed our marks, but beat predicting no change between like cases. Against 36 measured valence offsets at insulators, HSE06 was 0.73 eV off on average (36% of their size), mostly too low. That missed our marks, but beat predicting no change between like cases. HSE06's isotropic hyperfine couplings were a median of 22% from 9 measured ones. That missed our marks, but beat predicting no change between like cases. For amorphous HfO₂ on amorphous SiO₂, the HSE06 barrier for holes from amorphous HfO₂ into amorphous SiO₂, as a mean over its interfaces, is 0.37 eV (36%) under the median of 2 laboratories' measurements."], "members": [{"member": "2 H", "note": "In HSE06 these two charges are never the lowest together. In HSE06's charge +4 the passivant has left the vacancy's neighbours, and bonds only to O177 and O222. The vacancy has itself moved or spread, so that charge's energies and levels include a rearrangement, which the bare defect's may lack. In HSE06's charge +3 the passivant has left the vacancy's neighbours, and bonds only to O177 and O222. The vacancy has itself moved or spread, so that charge's energies and levels include a rearrangement, which the bare defect's may lack. Bare: In HSE06's charge +2 every held start rebonded, so that the defect left the site at which it was made, or spread into the glass. A level to a charge that stayed includes that rearrangement, which needn't be undone when the carrier returns. Bare: In r²SCAN charge +1 lies 0.61 eV lower, by its relaxation alone, once the defect has moved to a site nearby, which isn't counted here. With the passivant: In HSE06's charge +4 and +3 every held start rebonded, so that the defect left the site at which it was made, or spread into the glass. A level to a charge that stayed includes that rearrangement, which needn't be undone when the carrier returns. With the passivant: In charge +1 and 0 the atoms ended in different forms in HSE06 and r²SCAN, so part of their difference is one of structure. With the passivant: In HSE06 the far atoms' potential fits the model of charge +4 and +3 poorly, so its correction is less sure.", "HSE06": 4.38, "HISS": 4.95, "TASK": 4.09}, {"member": "N", "note": "In HSE06's charge +5 the passivant has left the vacancy's neighbours, and bonds only to O210. The vacancy has itself moved or spread, so that charge's energies and levels include a rearrangement, which the bare defect's may lack. In HSE06's charge +4 the passivant has left the vacancy's neighbours, and bonds only to O210. That charge's energies and levels are those of the open vacancy with the passivant beside it. Bare: In HSE06's charge +2 every held start rebonded, so that the defect left the site at which it was made, or spread into the glass. A level to a charge that stayed includes that rearrangement, which needn't be undone when the carrier returns. Bare: In r²SCAN charge +1 lies 0.62 eV lower, by its relaxation alone, once the defect has moved to a site nearby, which isn't counted here. With the passivant: In HSE06's charge +5 every held start rebonded, so that the defect left the site at which it was made, or spread into the glass. A level to a charge that stayed includes that rearrangement, which needn't be undone when the carrier returns. With the passivant: In r²SCAN charge +4 lies 0.48 eV lower, by its relaxation alone, once the defect has moved to a site nearby, which isn't counted here. With the passivant: In HSE06 these atoms have left their sites in the clean stack, by up to 1.7 Å: in charge +4 and +3, Hf36. The energies and levels of such a charge include that rearrangement. With the passivant: In charge +5 and +3 the atoms ended in different forms in HSE06 and r²SCAN, so part of their difference is one of structure. With the passivant: In HSE06 the far atoms' potential fits the model of charge +5 poorly, so its correction is less sure.", "HSE06": 1.26, "HISS": 1.69, "TASK": 1.15, "r²SCAN": 0.41}], "agreement": {"margin": 0.05, "HISS against HSE06": {"on_each_member's_sign": {"agree": 2, "disagree": 0}, "on_each_pair's_order": {"agree": 1, "disagree": 0}, "mean_difference": 0.5, "mean_absolute_difference_as_percent_of_the_mean_size": 17.7, "mean_absolute_difference_in_changes_between_members_as_percent_of_their_mean_size": 4.5}, "TASK against HSE06": {"on_each_member's_sign": {"agree": 2, "disagree": 0}, "on_each_pair's_order": {"agree": 1, "disagree": 0}, "mean_difference": -0.2, "mean_absolute_difference_as_percent_of_the_mean_size": 7.1, "mean_absolute_difference_in_changes_between_members_as_percent_of_their_mean_size": 5.8}}}, {"quantity": "the level +3/+2 with the passivant, in eV over the valence edge of amorphous HfO₂", "methods_and_checks": ["Plane-wave PAW DFT, with waves that fade out about a cutoff of 510 eV and end at 561, the one k-point (¼, ¼, ¼) and 0.01 eV of Gaussian smearing. The meta-GGA r²SCAN and the screened hybrid HSE06 each relaxed all the atoms, at a fixed lattice. The learned potential PET-MAD proposed the forms. Each defect is in its lowest held charge, and a group such as OH is whole unless a note says otherwise. A layer's band edges are calculated apart, in the same functional on a k-mesh, and lined up by the potential at its inner atoms. They are the bulk material's, and lack a thin layer's confinement, though a monolayer's are those of the lone sheet. A crystal's have r²SCAN's shift from spin–orbit coupling, which nothing else has, and a glass's lie in the tails of its bands. Against 10 measured activation energies of H₂'s reaction with dangling bonds and of the H's loss, with zero-point terms, HSE06 was 0.35 eV off on average (16% of their size). That missed our marks, but beat predicting no change between like cases. The others' mean misses were: HISS 0.36 eV (17%), r²SCAN 0.39 eV (18%). At the Si and Ge of a channel, its barriers counted from H₂ in the gas were on average 0.33 eV too low (21%), and its energies to free an H atom 0.48 eV too high (18%). Some of the measured barriers count from H₂ dissolved in the oxide, which could move that first error by 0.1 eV (6%) either way. Those are all in Si, SiGe, SiC or SiO₂, and no other material's, passivant's or step's energy was checked. r²SCAN's anharmonic X–H stretches were on average 2.6% from 12 measured ones, some of them on free surfaces. That failed our check, as it did no better between like cases than predicting no change. Against 10 measured levels of dangling bonds at Si and SiC under SiO₂, HSE06 was 0.58 eV off on average (28% of the gap). That failed our check, as it did no better between like cases than predicting no change. On Si its +1/0 levels were on average 0.31 eV too low (28%), and its 0/−1 levels 0.13 eV too high (12%). On SiC those of a C adatom over a second-layer C, which may not be the measured centre, were 2.01 eV too high (62%). Against 46 measured levels of main-group defects in bulk crystals, placed in the middle of such stacks' channels, HSE06 gave a value for 43, and was 0.13 eV off on average (7% of the gap). That missed our marks, but beat predicting no change between like cases. Against 24 measured levels of transition metals placed likewise, HSE06 was 0.18 eV off on average (13% of the gap). That passed our check. Against 9 measured levels in insulators, which are less surely assigned, HSE06 gave a value for 7, and was 0.54 eV off on average (8% of the insulator's calculated gap), mostly too low. That missed our marks, but beat predicting no change between like cases. Against 36 measured valence offsets at insulators, HSE06 was 0.73 eV off on average (36% of their size), mostly too low. That missed our marks, but beat predicting no change between like cases. HSE06's isotropic hyperfine couplings were a median of 22% from 9 measured ones. That missed our marks, but beat predicting no change between like cases. For amorphous HfO₂ on amorphous SiO₂, the HSE06 barrier for holes from amorphous HfO₂ into amorphous SiO₂, as a mean over its interfaces, is 0.37 eV (36%) under the median of 2 laboratories' measurements."], "members": [{"member": "2 H", "note": "In HSE06 these two charges are never the lowest together. In HSE06's charge +4 the passivant has left the vacancy's neighbours, and bonds only to O177 and O222. The vacancy has itself moved or spread, so that charge's energies and levels include a rearrangement, which the bare defect's may lack. In HSE06's charge +3 the passivant has left the vacancy's neighbours, and bonds only to O177 and O222. The vacancy has itself moved or spread, so that charge's energies and levels include a rearrangement, which the bare defect's may lack. Bare: In HSE06's charge +2 every held start rebonded, so that the defect left the site at which it was made, or spread into the glass. A level to a charge that stayed includes that rearrangement, which needn't be undone when the carrier returns. Bare: In r²SCAN charge +1 lies 0.61 eV lower, by its relaxation alone, once the defect has moved to a site nearby, which isn't counted here. With the passivant: In HSE06's charge +4 and +3 every held start rebonded, so that the defect left the site at which it was made, or spread into the glass. A level to a charge that stayed includes that rearrangement, which needn't be undone when the carrier returns. With the passivant: In charge +1 and 0 the atoms ended in different forms in HSE06 and r²SCAN, so part of their difference is one of structure. With the passivant: In HSE06 the far atoms' potential fits the model of charge +4 and +3 poorly, so its correction is less sure.", "HSE06": 0.75, "HISS": 1.2, "TASK": -0.53}, {"member": "H", "note": "In HSE06 these two charges are never the lowest together. In HSE06's charge +3 the passivant has left the vacancy's neighbours, and bonds only to O50. The stack's own O78 lies within 1.2 Å of the vacant site, so that charge's energies and levels aren't those of an open vacancy. In HSE06's charge +2 the passivant has left the vacancy's neighbours, and bonds only to O222. That charge's energies and levels are those of the open vacancy with the passivant beside it. Bare: In HSE06's charge +2 every held start rebonded, so that the defect left the site at which it was made, or spread into the glass. A level to a charge that stayed includes that rearrangement, which needn't be undone when the carrier returns. Bare: In r²SCAN charge +1 lies 0.61 eV lower, by its relaxation alone, once the defect has moved to a site nearby, which isn't counted here. With the passivant: In r²SCAN charge +3 lies 0.66 eV lower, by its relaxation alone, once the defect has moved to a site nearby, which isn't counted here. With the passivant: In r²SCAN charge +2 lies 0.63 eV lower, by its relaxation alone, once the defect has moved to a site nearby, which isn't counted here. With the passivant: In HSE06 these atoms have left their sites in the clean stack, by up to 1.8 Å: in charge +3, O78; in charge −1, −2 and −3, H226. The energies and levels of such a charge include that rearrangement. With the passivant: In HSE06's charge +3 the stack has rebonded well beyond the defect, and an atom over 5 Å away has moved by over 1 Å. Its energy and levels include that rearrangement."}, {"member": "N", "note": "In HSE06 these two charges are never the lowest together. In HSE06's charge +5 the passivant has left the vacancy's neighbours, and bonds only to O210. The vacancy has itself moved or spread, so that charge's energies and levels include a rearrangement, which the bare defect's may lack. In HSE06's charge +4 the passivant has left the vacancy's neighbours, and bonds only to O210. That charge's energies and levels are those of the open vacancy with the passivant beside it. Bare: In HSE06's charge +2 every held start rebonded, so that the defect left the site at which it was made, or spread into the glass. A level to a charge that stayed includes that rearrangement, which needn't be undone when the carrier returns. Bare: In r²SCAN charge +1 lies 0.62 eV lower, by its relaxation alone, once the defect has moved to a site nearby, which isn't counted here. With the passivant: In HSE06's charge +5 every held start rebonded, so that the defect left the site at which it was made, or spread into the glass. A level to a charge that stayed includes that rearrangement, which needn't be undone when the carrier returns. With the passivant: In r²SCAN charge +4 lies 0.48 eV lower, by its relaxation alone, once the defect has moved to a site nearby, which isn't counted here. With the passivant: In HSE06 these atoms have left their sites in the clean stack, by up to 1.7 Å: in charge +4 and +3, Hf36. The energies and levels of such a charge include that rearrangement. With the passivant: In charge +5 and +3 the atoms ended in different forms in HSE06 and r²SCAN, so part of their difference is one of structure. With the passivant: In HSE06 the far atoms' potential fits the model of charge +5 poorly, so its correction is less sure.", "HSE06": 1.4, "HISS": 1.84, "TASK": 0.43, "r²SCAN": 0.64}]}, {"quantity": "the level +2/+1 with the passivant, in eV over the valence edge of amorphous HfO₂", "methods_and_checks": ["Plane-wave PAW DFT, with waves that fade out about a cutoff of 510 eV and end at 561, the one k-point (¼, ¼, ¼) and 0.01 eV of Gaussian smearing. The meta-GGA r²SCAN and the screened hybrid HSE06 each relaxed all the atoms, at a fixed lattice. The learned potential PET-MAD proposed the forms. Each defect is in its lowest held charge, and a group such as OH is whole unless a note says otherwise. A layer's band edges are calculated apart, in the same functional on a k-mesh, and lined up by the potential at its inner atoms. They are the bulk material's, and lack a thin layer's confinement, though a monolayer's are those of the lone sheet. A crystal's have r²SCAN's shift from spin–orbit coupling, which nothing else has, and a glass's lie in the tails of its bands. Against 10 measured activation energies of H₂'s reaction with dangling bonds and of the H's loss, with zero-point terms, HSE06 was 0.35 eV off on average (16% of their size). That missed our marks, but beat predicting no change between like cases. The others' mean misses were: HISS 0.36 eV (17%), r²SCAN 0.39 eV (18%). At the Si and Ge of a channel, its barriers counted from H₂ in the gas were on average 0.33 eV too low (21%), and its energies to free an H atom 0.48 eV too high (18%). Some of the measured barriers count from H₂ dissolved in the oxide, which could move that first error by 0.1 eV (6%) either way. Those are all in Si, SiGe, SiC or SiO₂, and no other material's, passivant's or step's energy was checked. r²SCAN's anharmonic X–H stretches were on average 2.6% from 12 measured ones, some of them on free surfaces. That failed our check, as it did no better between like cases than predicting no change. Against 10 measured levels of dangling bonds at Si and SiC under SiO₂, HSE06 was 0.58 eV off on average (28% of the gap). That failed our check, as it did no better between like cases than predicting no change. On Si its +1/0 levels were on average 0.31 eV too low (28%), and its 0/−1 levels 0.13 eV too high (12%). On SiC those of a C adatom over a second-layer C, which may not be the measured centre, were 2.01 eV too high (62%). Against 46 measured levels of main-group defects in bulk crystals, placed in the middle of such stacks' channels, HSE06 gave a value for 43, and was 0.13 eV off on average (7% of the gap). That missed our marks, but beat predicting no change between like cases. Against 24 measured levels of transition metals placed likewise, HSE06 was 0.18 eV off on average (13% of the gap). That passed our check. Against 9 measured levels in insulators, which are less surely assigned, HSE06 gave a value for 7, and was 0.54 eV off on average (8% of the insulator's calculated gap), mostly too low. That missed our marks, but beat predicting no change between like cases. Against 36 measured valence offsets at insulators, HSE06 was 0.73 eV off on average (36% of their size), mostly too low. That missed our marks, but beat predicting no change between like cases. HSE06's isotropic hyperfine couplings were a median of 22% from 9 measured ones. That missed our marks, but beat predicting no change between like cases. For amorphous HfO₂ on amorphous SiO₂, the HSE06 barrier for holes from amorphous HfO₂ into amorphous SiO₂, as a mean over its interfaces, is 0.37 eV (36%) under the median of 2 laboratories' measurements."], "members": [{"member": "2 H", "note": "In HSE06 these two charges are never the lowest together. In HSE06's charge +4 the passivant has left the vacancy's neighbours, and bonds only to O177 and O222. The vacancy has itself moved or spread, so that charge's energies and levels include a rearrangement, which the bare defect's may lack. In HSE06's charge +3 the passivant has left the vacancy's neighbours, and bonds only to O177 and O222. The vacancy has itself moved or spread, so that charge's energies and levels include a rearrangement, which the bare defect's may lack. Bare: In HSE06's charge +2 every held start rebonded, so that the defect left the site at which it was made, or spread into the glass. A level to a charge that stayed includes that rearrangement, which needn't be undone when the carrier returns. Bare: In r²SCAN charge +1 lies 0.61 eV lower, by its relaxation alone, once the defect has moved to a site nearby, which isn't counted here. With the passivant: In HSE06's charge +4 and +3 every held start rebonded, so that the defect left the site at which it was made, or spread into the glass. A level to a charge that stayed includes that rearrangement, which needn't be undone when the carrier returns. With the passivant: In charge +1 and 0 the atoms ended in different forms in HSE06 and r²SCAN, so part of their difference is one of structure. With the passivant: In HSE06 the far atoms' potential fits the model of charge +4 and +3 poorly, so its correction is less sure.", "HSE06": 4.89, "HISS": 5.58, "TASK": 4.41, "r²SCAN": 4.08}, {"member": "H", "note": "In HSE06 these two charges are never the lowest together. In HSE06's charge +3 the passivant has left the vacancy's neighbours, and bonds only to O50. The stack's own O78 lies within 1.2 Å of the vacant site, so that charge's energies and levels aren't those of an open vacancy. In HSE06's charge +2 the passivant has left the vacancy's neighbours, and bonds only to O222. That charge's energies and levels are those of the open vacancy with the passivant beside it. Bare: In HSE06's charge +2 every held start rebonded, so that the defect left the site at which it was made, or spread into the glass. A level to a charge that stayed includes that rearrangement, which needn't be undone when the carrier returns. Bare: In r²SCAN charge +1 lies 0.61 eV lower, by its relaxation alone, once the defect has moved to a site nearby, which isn't counted here. With the passivant: In r²SCAN charge +3 lies 0.66 eV lower, by its relaxation alone, once the defect has moved to a site nearby, which isn't counted here. With the passivant: In r²SCAN charge +2 lies 0.63 eV lower, by its relaxation alone, once the defect has moved to a site nearby, which isn't counted here. With the passivant: In HSE06 these atoms have left their sites in the clean stack, by up to 1.8 Å: in charge +3, O78; in charge −1, −2 and −3, H226. The energies and levels of such a charge include that rearrangement. With the passivant: In HSE06's charge +3 the stack has rebonded well beyond the defect, and an atom over 5 Å away has moved by over 1 Å. Its energy and levels include that rearrangement.", "HSE06": 1.05, "HISS": 1.52, "TASK": -0.03, "r²SCAN": 0.18}, {"member": "N", "note": "In HSE06 these two charges are never the lowest together. In HSE06's charge +5 the passivant has left the vacancy's neighbours, and bonds only to O210. The vacancy has itself moved or spread, so that charge's energies and levels include a rearrangement, which the bare defect's may lack. In HSE06's charge +4 the passivant has left the vacancy's neighbours, and bonds only to O210. That charge's energies and levels are those of the open vacancy with the passivant beside it. Bare: In HSE06's charge +2 every held start rebonded, so that the defect left the site at which it was made, or spread into the glass. A level to a charge that stayed includes that rearrangement, which needn't be undone when the carrier returns. Bare: In r²SCAN charge +1 lies 0.62 eV lower, by its relaxation alone, once the defect has moved to a site nearby, which isn't counted here. With the passivant: In HSE06's charge +5 every held start rebonded, so that the defect left the site at which it was made, or spread into the glass. A level to a charge that stayed includes that rearrangement, which needn't be undone when the carrier returns. With the passivant: In r²SCAN charge +4 lies 0.48 eV lower, by its relaxation alone, once the defect has moved to a site nearby, which isn't counted here. With the passivant: In HSE06 these atoms have left their sites in the clean stack, by up to 1.7 Å: in charge +4 and +3, Hf36. The energies and levels of such a charge include that rearrangement. With the passivant: In charge +5 and +3 the atoms ended in different forms in HSE06 and r²SCAN, so part of their difference is one of structure. With the passivant: In HSE06 the far atoms' potential fits the model of charge +5 poorly, so its correction is less sure.", "HSE06": 1.39, "HISS": 2.02, "TASK": 0.84, "r²SCAN": 0.73}], "agreement": {"margin": 0.05, "HISS against HSE06": {"on_each_member's_sign": {"agree": 3, "disagree": 0}, "on_each_pair's_order": {"agree": 3, "disagree": 0}, "mean_difference": 0.597, "mean_absolute_difference_as_percent_of_the_mean_size": 24.4, "mean_absolute_difference_in_changes_between_members_as_percent_of_their_mean_size": 5.7}, "TASK against HSE06": {"on_each_member's_sign": {"agree": 2, "disagree": 0, "too_close_to_tell": 1}, "on_each_pair's_order": {"agree": 3, "disagree": 0}, "mean_difference": -0.703, "mean_absolute_difference_as_percent_of_the_mean_size": 28.8, "mean_absolute_difference_in_changes_between_members_as_percent_of_their_mean_size": 15.6}, "r²SCAN against HSE06": {"on_each_member's_sign": {"agree": 3, "disagree": 0}, "on_each_pair's_order": {"agree": 3, "disagree": 0}, "mean_difference": -0.78, "mean_absolute_difference_as_percent_of_the_mean_size": 31.9, "mean_absolute_difference_in_changes_between_members_as_percent_of_their_mean_size": 5.5}}}, {"quantity": "the level +1/0 with the passivant, in eV over the valence edge of amorphous HfO₂", "methods_and_checks": ["Plane-wave PAW DFT, with waves that fade out about a cutoff of 510 eV and end at 561, the one k-point (¼, ¼, ¼) and 0.01 eV of Gaussian smearing. The meta-GGA r²SCAN and the screened hybrid HSE06 each relaxed all the atoms, at a fixed lattice. The learned potential PET-MAD proposed the forms. Each defect is in its lowest held charge, and a group such as OH is whole unless a note says otherwise. A layer's band edges are calculated apart, in the same functional on a k-mesh, and lined up by the potential at its inner atoms. They are the bulk material's, and lack a thin layer's confinement, though a monolayer's are those of the lone sheet. A crystal's have r²SCAN's shift from spin–orbit coupling, which nothing else has, and a glass's lie in the tails of its bands. Against 10 measured activation energies of H₂'s reaction with dangling bonds and of the H's loss, with zero-point terms, HSE06 was 0.35 eV off on average (16% of their size). That missed our marks, but beat predicting no change between like cases. The others' mean misses were: HISS 0.36 eV (17%), r²SCAN 0.39 eV (18%). At the Si and Ge of a channel, its barriers counted from H₂ in the gas were on average 0.33 eV too low (21%), and its energies to free an H atom 0.48 eV too high (18%). Some of the measured barriers count from H₂ dissolved in the oxide, which could move that first error by 0.1 eV (6%) either way. Those are all in Si, SiGe, SiC or SiO₂, and no other material's, passivant's or step's energy was checked. r²SCAN's anharmonic X–H stretches were on average 2.6% from 12 measured ones, some of them on free surfaces. That failed our check, as it did no better between like cases than predicting no change. Against 10 measured levels of dangling bonds at Si and SiC under SiO₂, HSE06 was 0.58 eV off on average (28% of the gap). That failed our check, as it did no better between like cases than predicting no change. On Si its +1/0 levels were on average 0.31 eV too low (28%), and its 0/−1 levels 0.13 eV too high (12%). On SiC those of a C adatom over a second-layer C, which may not be the measured centre, were 2.01 eV too high (62%). Against 46 measured levels of main-group defects in bulk crystals, placed in the middle of such stacks' channels, HSE06 gave a value for 43, and was 0.13 eV off on average (7% of the gap). That missed our marks, but beat predicting no change between like cases. Against 24 measured levels of transition metals placed likewise, HSE06 was 0.18 eV off on average (13% of the gap). That passed our check. Against 9 measured levels in insulators, which are less surely assigned, HSE06 gave a value for 7, and was 0.54 eV off on average (8% of the insulator's calculated gap), mostly too low. That missed our marks, but beat predicting no change between like cases. Against 36 measured valence offsets at insulators, HSE06 was 0.73 eV off on average (36% of their size), mostly too low. That missed our marks, but beat predicting no change between like cases. HSE06's isotropic hyperfine couplings were a median of 22% from 9 measured ones. That missed our marks, but beat predicting no change between like cases. For amorphous HfO₂ on amorphous SiO₂, the HSE06 barrier for holes from amorphous HfO₂ into amorphous SiO₂, as a mean over its interfaces, is 0.37 eV (36%) under the median of 2 laboratories' measurements."], "members": [{"member": "2 H", "note": "In HSE06 these two charges are never the lowest together. In HSE06's charge +4 the passivant has left the vacancy's neighbours, and bonds only to O177 and O222. The vacancy has itself moved or spread, so that charge's energies and levels include a rearrangement, which the bare defect's may lack. In HSE06's charge +3 the passivant has left the vacancy's neighbours, and bonds only to O177 and O222. The vacancy has itself moved or spread, so that charge's energies and levels include a rearrangement, which the bare defect's may lack. Bare: In HSE06's charge +2 every held start rebonded, so that the defect left the site at which it was made, or spread into the glass. A level to a charge that stayed includes that rearrangement, which needn't be undone when the carrier returns. Bare: In r²SCAN charge +1 lies 0.61 eV lower, by its relaxation alone, once the defect has moved to a site nearby, which isn't counted here. With the passivant: In HSE06's charge +4 and +3 every held start rebonded, so that the defect left the site at which it was made, or spread into the glass. A level to a charge that stayed includes that rearrangement, which needn't be undone when the carrier returns. With the passivant: In charge +1 and 0 the atoms ended in different forms in HSE06 and r²SCAN, so part of their difference is one of structure. With the passivant: In HSE06 the far atoms' potential fits the model of charge +4 and +3 poorly, so its correction is less sure.", "HSE06": 2.44, "HISS": 2.99, "TASK": 2.01, "r²SCAN": 1.69}, {"member": "H", "note": "In HSE06 these two charges are never the lowest together. In HSE06's charge +3 the passivant has left the vacancy's neighbours, and bonds only to O50. The stack's own O78 lies within 1.2 Å of the vacant site, so that charge's energies and levels aren't those of an open vacancy. In HSE06's charge +2 the passivant has left the vacancy's neighbours, and bonds only to O222. That charge's energies and levels are those of the open vacancy with the passivant beside it. Bare: In HSE06's charge +2 every held start rebonded, so that the defect left the site at which it was made, or spread into the glass. A level to a charge that stayed includes that rearrangement, which needn't be undone when the carrier returns. Bare: In r²SCAN charge +1 lies 0.61 eV lower, by its relaxation alone, once the defect has moved to a site nearby, which isn't counted here. With the passivant: In r²SCAN charge +3 lies 0.66 eV lower, by its relaxation alone, once the defect has moved to a site nearby, which isn't counted here. With the passivant: In r²SCAN charge +2 lies 0.63 eV lower, by its relaxation alone, once the defect has moved to a site nearby, which isn't counted here. With the passivant: In HSE06 these atoms have left their sites in the clean stack, by up to 1.8 Å: in charge +3, O78; in charge −1, −2 and −3, H226. The energies and levels of such a charge include that rearrangement. With the passivant: In HSE06's charge +3 the stack has rebonded well beyond the defect, and an atom over 5 Å away has moved by over 1 Å. Its energy and levels include that rearrangement.", "HSE06": 5.15, "HISS": 5.86, "TASK": 4.77, "r²SCAN": 4.34}, {"member": "N", "note": "In HSE06 these two charges are never the lowest together. In HSE06's charge +5 the passivant has left the vacancy's neighbours, and bonds only to O210. The vacancy has itself moved or spread, so that charge's energies and levels include a rearrangement, which the bare defect's may lack. In HSE06's charge +4 the passivant has left the vacancy's neighbours, and bonds only to O210. That charge's energies and levels are those of the open vacancy with the passivant beside it. Bare: In HSE06's charge +2 every held start rebonded, so that the defect left the site at which it was made, or spread into the glass. A level to a charge that stayed includes that rearrangement, which needn't be undone when the carrier returns. Bare: In r²SCAN charge +1 lies 0.62 eV lower, by its relaxation alone, once the defect has moved to a site nearby, which isn't counted here. With the passivant: In HSE06's charge +5 every held start rebonded, so that the defect left the site at which it was made, or spread into the glass. A level to a charge that stayed includes that rearrangement, which needn't be undone when the carrier returns. With the passivant: In r²SCAN charge +4 lies 0.48 eV lower, by its relaxation alone, once the defect has moved to a site nearby, which isn't counted here. With the passivant: In HSE06 these atoms have left their sites in the clean stack, by up to 1.7 Å: in charge +4 and +3, Hf36. The energies and levels of such a charge include that rearrangement. With the passivant: In charge +5 and +3 the atoms ended in different forms in HSE06 and r²SCAN, so part of their difference is one of structure. With the passivant: In HSE06 the far atoms' potential fits the model of charge +5 poorly, so its correction is less sure.", "HSE06": 1.82, "HISS": 2.18, "TASK": 0.97, "r²SCAN": 0.74}], "agreement": {"margin": 0.05, "HISS against HSE06": {"on_each_member's_sign": {"agree": 3, "disagree": 0}, "on_each_pair's_order": {"agree": 3, "disagree": 0}, "mean_difference": 0.54, "mean_absolute_difference_as_percent_of_the_mean_size": 17.2, "mean_absolute_difference_in_changes_between_members_as_percent_of_their_mean_size": 10.5}, "TASK against HSE06": {"on_each_member's_sign": {"agree": 3, "disagree": 0}, "on_each_pair's_order": {"agree": 3, "disagree": 0}, "mean_difference": -0.553, "mean_absolute_difference_as_percent_of_the_mean_size": 17.6, "mean_absolute_difference_in_changes_between_members_as_percent_of_their_mean_size": 14.1}, "r²SCAN against HSE06": {"on_each_member's_sign": {"agree": 3, "disagree": 0}, "on_each_pair's_order": {"agree": 3, "disagree": 0}, "mean_difference": -0.88, "mean_absolute_difference_as_percent_of_the_mean_size": 28.1, "mean_absolute_difference_in_changes_between_members_as_percent_of_their_mean_size": 9.9}}}, {"quantity": "the level +3/+1 with the passivant, in eV over the valence edge of amorphous HfO₂", "methods_and_checks": ["Plane-wave PAW DFT, with waves that fade out about a cutoff of 510 eV and end at 561, the one k-point (¼, ¼, ¼) and 0.01 eV of Gaussian smearing. The meta-GGA r²SCAN and the screened hybrid HSE06 each relaxed all the atoms, at a fixed lattice. The learned potential PET-MAD proposed the forms. Each defect is in its lowest held charge, and a group such as OH is whole unless a note says otherwise. A layer's band edges are calculated apart, in the same functional on a k-mesh, and lined up by the potential at its inner atoms. They are the bulk material's, and lack a thin layer's confinement, though a monolayer's are those of the lone sheet. A crystal's have r²SCAN's shift from spin–orbit coupling, which nothing else has, and a glass's lie in the tails of its bands. Against 10 measured activation energies of H₂'s reaction with dangling bonds and of the H's loss, with zero-point terms, HSE06 was 0.35 eV off on average (16% of their size). That missed our marks, but beat predicting no change between like cases. The others' mean misses were: HISS 0.36 eV (17%), r²SCAN 0.39 eV (18%). At the Si and Ge of a channel, its barriers counted from H₂ in the gas were on average 0.33 eV too low (21%), and its energies to free an H atom 0.48 eV too high (18%). Some of the measured barriers count from H₂ dissolved in the oxide, which could move that first error by 0.1 eV (6%) either way. Those are all in Si, SiGe, SiC or SiO₂, and no other material's, passivant's or step's energy was checked. r²SCAN's anharmonic X–H stretches were on average 2.6% from 12 measured ones, some of them on free surfaces. That failed our check, as it did no better between like cases than predicting no change. Against 10 measured levels of dangling bonds at Si and SiC under SiO₂, HSE06 was 0.58 eV off on average (28% of the gap). That failed our check, as it did no better between like cases than predicting no change. On Si its +1/0 levels were on average 0.31 eV too low (28%), and its 0/−1 levels 0.13 eV too high (12%). On SiC those of a C adatom over a second-layer C, which may not be the measured centre, were 2.01 eV too high (62%). Against 46 measured levels of main-group defects in bulk crystals, placed in the middle of such stacks' channels, HSE06 gave a value for 43, and was 0.13 eV off on average (7% of the gap). That missed our marks, but beat predicting no change between like cases. Against 24 measured levels of transition metals placed likewise, HSE06 was 0.18 eV off on average (13% of the gap). That passed our check. Against 9 measured levels in insulators, which are less surely assigned, HSE06 gave a value for 7, and was 0.54 eV off on average (8% of the insulator's calculated gap), mostly too low. That missed our marks, but beat predicting no change between like cases. Against 36 measured valence offsets at insulators, HSE06 was 0.73 eV off on average (36% of their size), mostly too low. That missed our marks, but beat predicting no change between like cases. HSE06's isotropic hyperfine couplings were a median of 22% from 9 measured ones. That missed our marks, but beat predicting no change between like cases. For amorphous HfO₂ on amorphous SiO₂, the HSE06 barrier for holes from amorphous HfO₂ into amorphous SiO₂, as a mean over its interfaces, is 0.37 eV (36%) under the median of 2 laboratories' measurements."], "members": [{"member": "H", "note": "In HSE06's charge +3 the passivant has left the vacancy's neighbours, and bonds only to O50. The stack's own O78 lies within 1.2 Å of the vacant site, so that charge's energies and levels aren't those of an open vacancy. In HSE06's charge +2 the passivant has left the vacancy's neighbours, and bonds only to O222. That charge's energies and levels are those of the open vacancy with the passivant beside it. Bare: In HSE06's charge +2 every held start rebonded, so that the defect left the site at which it was made, or spread into the glass. A level to a charge that stayed includes that rearrangement, which needn't be undone when the carrier returns. Bare: In r²SCAN charge +1 lies 0.61 eV lower, by its relaxation alone, once the defect has moved to a site nearby, which isn't counted here. With the passivant: In r²SCAN charge +3 lies 0.66 eV lower, by its relaxation alone, once the defect has moved to a site nearby, which isn't counted here. With the passivant: In r²SCAN charge +2 lies 0.63 eV lower, by its relaxation alone, once the defect has moved to a site nearby, which isn't counted here. With the passivant: In HSE06 these atoms have left their sites in the clean stack, by up to 1.8 Å: in charge +3, O78; in charge −1, −2 and −3, H226. The energies and levels of such a charge include that rearrangement. With the passivant: In HSE06's charge +3 the stack has rebonded well beyond the defect, and an atom over 5 Å away has moved by over 1 Å. Its energy and levels include that rearrangement."}, {"member": "N", "note": "In HSE06's charge +5 the passivant has left the vacancy's neighbours, and bonds only to O210. The vacancy has itself moved or spread, so that charge's energies and levels include a rearrangement, which the bare defect's may lack. In HSE06's charge +4 the passivant has left the vacancy's neighbours, and bonds only to O210. That charge's energies and levels are those of the open vacancy with the passivant beside it. Bare: In HSE06's charge +2 every held start rebonded, so that the defect left the site at which it was made, or spread into the glass. A level to a charge that stayed includes that rearrangement, which needn't be undone when the carrier returns. Bare: In r²SCAN charge +1 lies 0.62 eV lower, by its relaxation alone, once the defect has moved to a site nearby, which isn't counted here. With the passivant: In HSE06's charge +5 every held start rebonded, so that the defect left the site at which it was made, or spread into the glass. A level to a charge that stayed includes that rearrangement, which needn't be undone when the carrier returns. With the passivant: In r²SCAN charge +4 lies 0.48 eV lower, by its relaxation alone, once the defect has moved to a site nearby, which isn't counted here. With the passivant: In HSE06 these atoms have left their sites in the clean stack, by up to 1.7 Å: in charge +4 and +3, Hf36. The energies and levels of such a charge include that rearrangement. With the passivant: In charge +5 and +3 the atoms ended in different forms in HSE06 and r²SCAN, so part of their difference is one of structure. With the passivant: In HSE06 the far atoms' potential fits the model of charge +5 poorly, so its correction is less sure.", "HSE06": 1.39, "HISS": 1.93, "TASK": 0.63, "r²SCAN": 0.69}]}, {"quantity": "the level +1/−1 with the passivant, in eV over the valence edge of amorphous HfO₂", "methods_and_checks": ["Plane-wave PAW DFT, with waves that fade out about a cutoff of 510 eV and end at 561, the one k-point (¼, ¼, ¼) and 0.01 eV of Gaussian smearing. The meta-GGA r²SCAN and the screened hybrid HSE06 each relaxed all the atoms, at a fixed lattice. The learned potential PET-MAD proposed the forms. Each defect is in its lowest held charge, and a group such as OH is whole unless a note says otherwise. A layer's band edges are calculated apart, in the same functional on a k-mesh, and lined up by the potential at its inner atoms. They are the bulk material's, and lack a thin layer's confinement, though a monolayer's are those of the lone sheet. A crystal's have r²SCAN's shift from spin–orbit coupling, which nothing else has, and a glass's lie in the tails of its bands. Against 10 measured activation energies of H₂'s reaction with dangling bonds and of the H's loss, with zero-point terms, HSE06 was 0.35 eV off on average (16% of their size). That missed our marks, but beat predicting no change between like cases. The others' mean misses were: HISS 0.36 eV (17%), r²SCAN 0.39 eV (18%). At the Si and Ge of a channel, its barriers counted from H₂ in the gas were on average 0.33 eV too low (21%), and its energies to free an H atom 0.48 eV too high (18%). Some of the measured barriers count from H₂ dissolved in the oxide, which could move that first error by 0.1 eV (6%) either way. Those are all in Si, SiGe, SiC or SiO₂, and no other material's, passivant's or step's energy was checked. r²SCAN's anharmonic X–H stretches were on average 2.6% from 12 measured ones, some of them on free surfaces. That failed our check, as it did no better between like cases than predicting no change. Against 10 measured levels of dangling bonds at Si and SiC under SiO₂, HSE06 was 0.58 eV off on average (28% of the gap). That failed our check, as it did no better between like cases than predicting no change. On Si its +1/0 levels were on average 0.31 eV too low (28%), and its 0/−1 levels 0.13 eV too high (12%). On SiC those of a C adatom over a second-layer C, which may not be the measured centre, were 2.01 eV too high (62%). Against 46 measured levels of main-group defects in bulk crystals, placed in the middle of such stacks' channels, HSE06 gave a value for 43, and was 0.13 eV off on average (7% of the gap). That missed our marks, but beat predicting no change between like cases. Against 24 measured levels of transition metals placed likewise, HSE06 was 0.18 eV off on average (13% of the gap). That passed our check. Against 9 measured levels in insulators, which are less surely assigned, HSE06 gave a value for 7, and was 0.54 eV off on average (8% of the insulator's calculated gap), mostly too low. That missed our marks, but beat predicting no change between like cases. Against 36 measured valence offsets at insulators, HSE06 was 0.73 eV off on average (36% of their size), mostly too low. That missed our marks, but beat predicting no change between like cases. HSE06's isotropic hyperfine couplings were a median of 22% from 9 measured ones. That missed our marks, but beat predicting no change between like cases. For amorphous HfO₂ on amorphous SiO₂, the HSE06 barrier for holes from amorphous HfO₂ into amorphous SiO₂, as a mean over its interfaces, is 0.37 eV (36%) under the median of 2 laboratories' measurements."], "members": [{"member": "H", "note": "In HSE06's charge +3 the passivant has left the vacancy's neighbours, and bonds only to O50. The stack's own O78 lies within 1.2 Å of the vacant site, so that charge's energies and levels aren't those of an open vacancy. In HSE06's charge +2 the passivant has left the vacancy's neighbours, and bonds only to O222. That charge's energies and levels are those of the open vacancy with the passivant beside it. Bare: In HSE06's charge +2 every held start rebonded, so that the defect left the site at which it was made, or spread into the glass. A level to a charge that stayed includes that rearrangement, which needn't be undone when the carrier returns. Bare: In r²SCAN charge +1 lies 0.61 eV lower, by its relaxation alone, once the defect has moved to a site nearby, which isn't counted here. With the passivant: In r²SCAN charge +3 lies 0.66 eV lower, by its relaxation alone, once the defect has moved to a site nearby, which isn't counted here. With the passivant: In r²SCAN charge +2 lies 0.63 eV lower, by its relaxation alone, once the defect has moved to a site nearby, which isn't counted here. With the passivant: In HSE06 these atoms have left their sites in the clean stack, by up to 1.8 Å: in charge +3, O78; in charge −1, −2 and −3, H226. The energies and levels of such a charge include that rearrangement. With the passivant: In HSE06's charge +3 the stack has rebonded well beyond the defect, and an atom over 5 Å away has moved by over 1 Å. Its energy and levels include that rearrangement.", "HSE06": 4.71, "HISS": 5.42, "TASK": 4.41, "r²SCAN": 3.95}, {"member": "N", "note": "In HSE06's charge +5 the passivant has left the vacancy's neighbours, and bonds only to O210. The vacancy has itself moved or spread, so that charge's energies and levels include a rearrangement, which the bare defect's may lack. In HSE06's charge +4 the passivant has left the vacancy's neighbours, and bonds only to O210. That charge's energies and levels are those of the open vacancy with the passivant beside it. Bare: In HSE06's charge +2 every held start rebonded, so that the defect left the site at which it was made, or spread into the glass. A level to a charge that stayed includes that rearrangement, which needn't be undone when the carrier returns. Bare: In r²SCAN charge +1 lies 0.62 eV lower, by its relaxation alone, once the defect has moved to a site nearby, which isn't counted here. With the passivant: In HSE06's charge +5 every held start rebonded, so that the defect left the site at which it was made, or spread into the glass. A level to a charge that stayed includes that rearrangement, which needn't be undone when the carrier returns. With the passivant: In r²SCAN charge +4 lies 0.48 eV lower, by its relaxation alone, once the defect has moved to a site nearby, which isn't counted here. With the passivant: In HSE06 these atoms have left their sites in the clean stack, by up to 1.7 Å: in charge +4 and +3, Hf36. The energies and levels of such a charge include that rearrangement. With the passivant: In charge +5 and +3 the atoms ended in different forms in HSE06 and r²SCAN, so part of their difference is one of structure. With the passivant: In HSE06 the far atoms' potential fits the model of charge +5 poorly, so its correction is less sure.", "HSE06": 1.52, "HISS": 1.99, "TASK": 0.78, "r²SCAN": 0.66}], "agreement": {"margin": 0.05, "HISS against HSE06": {"on_each_member's_sign": {"agree": 2, "disagree": 0}, "on_each_pair's_order": {"agree": 1, "disagree": 0}, "mean_difference": 0.59, "mean_absolute_difference_as_percent_of_the_mean_size": 18.9, "mean_absolute_difference_in_changes_between_members_as_percent_of_their_mean_size": 7.5}, "TASK against HSE06": {"on_each_member's_sign": {"agree": 2, "disagree": 0}, "on_each_pair's_order": {"agree": 1, "disagree": 0}, "mean_difference": -0.52, "mean_absolute_difference_as_percent_of_the_mean_size": 16.7, "mean_absolute_difference_in_changes_between_members_as_percent_of_their_mean_size": 13.8}, "r²SCAN against HSE06": {"on_each_member's_sign": {"agree": 2, "disagree": 0}, "on_each_pair's_order": {"agree": 1, "disagree": 0}, "mean_difference": -0.81, "mean_absolute_difference_as_percent_of_the_mean_size": 26.0}}}, {"quantity": "the level 0/−1 with the passivant, in eV over the valence edge of amorphous HfO₂", "methods_and_checks": ["Plane-wave PAW DFT, with waves that fade out about a cutoff of 510 eV and end at 561, the one k-point (¼, ¼, ¼) and 0.01 eV of Gaussian smearing. The meta-GGA r²SCAN and the screened hybrid HSE06 each relaxed all the atoms, at a fixed lattice. The learned potential PET-MAD proposed the forms. Each defect is in its lowest held charge, and a group such as OH is whole unless a note says otherwise. A layer's band edges are calculated apart, in the same functional on a k-mesh, and lined up by the potential at its inner atoms. They are the bulk material's, and lack a thin layer's confinement, though a monolayer's are those of the lone sheet. A crystal's have r²SCAN's shift from spin–orbit coupling, which nothing else has, and a glass's lie in the tails of its bands. Against 10 measured activation energies of H₂'s reaction with dangling bonds and of the H's loss, with zero-point terms, HSE06 was 0.35 eV off on average (16% of their size). That missed our marks, but beat predicting no change between like cases. The others' mean misses were: HISS 0.36 eV (17%), r²SCAN 0.39 eV (18%). At the Si and Ge of a channel, its barriers counted from H₂ in the gas were on average 0.33 eV too low (21%), and its energies to free an H atom 0.48 eV too high (18%). Some of the measured barriers count from H₂ dissolved in the oxide, which could move that first error by 0.1 eV (6%) either way. Those are all in Si, SiGe, SiC or SiO₂, and no other material's, passivant's or step's energy was checked. r²SCAN's anharmonic X–H stretches were on average 2.6% from 12 measured ones, some of them on free surfaces. That failed our check, as it did no better between like cases than predicting no change. Against 10 measured levels of dangling bonds at Si and SiC under SiO₂, HSE06 was 0.58 eV off on average (28% of the gap). That failed our check, as it did no better between like cases than predicting no change. On Si its +1/0 levels were on average 0.31 eV too low (28%), and its 0/−1 levels 0.13 eV too high (12%). On SiC those of a C adatom over a second-layer C, which may not be the measured centre, were 2.01 eV too high (62%). Against 46 measured levels of main-group defects in bulk crystals, placed in the middle of such stacks' channels, HSE06 gave a value for 43, and was 0.13 eV off on average (7% of the gap). That missed our marks, but beat predicting no change between like cases. Against 24 measured levels of transition metals placed likewise, HSE06 was 0.18 eV off on average (13% of the gap). That passed our check. Against 9 measured levels in insulators, which are less surely assigned, HSE06 gave a value for 7, and was 0.54 eV off on average (8% of the insulator's calculated gap), mostly too low. That missed our marks, but beat predicting no change between like cases. Against 36 measured valence offsets at insulators, HSE06 was 0.73 eV off on average (36% of their size), mostly too low. That missed our marks, but beat predicting no change between like cases. HSE06's isotropic hyperfine couplings were a median of 22% from 9 measured ones. That missed our marks, but beat predicting no change between like cases. For amorphous HfO₂ on amorphous SiO₂, the HSE06 barrier for holes from amorphous HfO₂ into amorphous SiO₂, as a mean over its interfaces, is 0.37 eV (36%) under the median of 2 laboratories' measurements."], "members": [{"member": "H", "note": "In HSE06 these two charges are never the lowest together. In HSE06's charge +3 the passivant has left the vacancy's neighbours, and bonds only to O50. The stack's own O78 lies within 1.2 Å of the vacant site, so that charge's energies and levels aren't those of an open vacancy. In HSE06's charge +2 the passivant has left the vacancy's neighbours, and bonds only to O222. That charge's energies and levels are those of the open vacancy with the passivant beside it. Bare: In HSE06's charge +2 every held start rebonded, so that the defect left the site at which it was made, or spread into the glass. A level to a charge that stayed includes that rearrangement, which needn't be undone when the carrier returns. Bare: In r²SCAN charge +1 lies 0.61 eV lower, by its relaxation alone, once the defect has moved to a site nearby, which isn't counted here. With the passivant: In r²SCAN charge +3 lies 0.66 eV lower, by its relaxation alone, once the defect has moved to a site nearby, which isn't counted here. With the passivant: In r²SCAN charge +2 lies 0.63 eV lower, by its relaxation alone, once the defect has moved to a site nearby, which isn't counted here. With the passivant: In HSE06 these atoms have left their sites in the clean stack, by up to 1.8 Å: in charge +3, O78; in charge −1, −2 and −3, H226. The energies and levels of such a charge include that rearrangement. With the passivant: In HSE06's charge +3 the stack has rebonded well beyond the defect, and an atom over 5 Å away has moved by over 1 Å. Its energy and levels include that rearrangement.", "HSE06": 4.27, "HISS": 4.98, "TASK": 4.04, "r²SCAN": 3.56}, {"member": "N", "note": "In HSE06 these two charges are never the lowest together. In HSE06's charge +5 the passivant has left the vacancy's neighbours, and bonds only to O210. The vacancy has itself moved or spread, so that charge's energies and levels include a rearrangement, which the bare defect's may lack. In HSE06's charge +4 the passivant has left the vacancy's neighbours, and bonds only to O210. That charge's energies and levels are those of the open vacancy with the passivant beside it. Bare: In HSE06's charge +2 every held start rebonded, so that the defect left the site at which it was made, or spread into the glass. A level to a charge that stayed includes that rearrangement, which needn't be undone when the carrier returns. Bare: In r²SCAN charge +1 lies 0.62 eV lower, by its relaxation alone, once the defect has moved to a site nearby, which isn't counted here. With the passivant: In HSE06's charge +5 every held start rebonded, so that the defect left the site at which it was made, or spread into the glass. A level to a charge that stayed includes that rearrangement, which needn't be undone when the carrier returns. With the passivant: In r²SCAN charge +4 lies 0.48 eV lower, by its relaxation alone, once the defect has moved to a site nearby, which isn't counted here. With the passivant: In HSE06 these atoms have left their sites in the clean stack, by up to 1.7 Å: in charge +4 and +3, Hf36. The energies and levels of such a charge include that rearrangement. With the passivant: In charge +5 and +3 the atoms ended in different forms in HSE06 and r²SCAN, so part of their difference is one of structure. With the passivant: In HSE06 the far atoms' potential fits the model of charge +5 poorly, so its correction is less sure.", "HSE06": 1.23, "HISS": 1.81, "TASK": 0.59, "r²SCAN": 0.57}], "agreement": {"margin": 0.05, "HISS against HSE06": {"on_each_member's_sign": {"agree": 2, "disagree": 0}, "on_each_pair's_order": {"agree": 1, "disagree": 0}, "mean_difference": 0.645, "mean_absolute_difference_as_percent_of_the_mean_size": 23.5, "mean_absolute_difference_in_changes_between_members_as_percent_of_their_mean_size": 4.3}, "TASK against HSE06": {"on_each_member's_sign": {"agree": 2, "disagree": 0}, "on_each_pair's_order": {"agree": 1, "disagree": 0}, "mean_difference": -0.435, "mean_absolute_difference_as_percent_of_the_mean_size": 15.8, "mean_absolute_difference_in_changes_between_members_as_percent_of_their_mean_size": 13.5}, "r²SCAN against HSE06": {"on_each_member's_sign": {"agree": 2, "disagree": 0}, "on_each_pair's_order": {"agree": 1, "disagree": 0}, "mean_difference": -0.685, "mean_absolute_difference_as_percent_of_the_mean_size": 24.9, "mean_absolute_difference_in_changes_between_members_as_percent_of_their_mean_size": 1.6}}}]}